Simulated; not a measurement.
{"formula": "CaAg2Sn", "space_group": "Fm-3m", "property": "Bader charges", "method": {"name": "r²SCAN, with Bader's analysis of the density", "program": "our DFT code", "known_error": "In our tests on over 100 crystals, our DFT code's and VASP's mean charges of an element differed by 0.01 e in the median, and by about 0.3 e at most, in perchlorates, where our DFT code's match a calculation with all the electrons."}, "notes": ["A Bader charge is not an oxidation state: in a salt it's usually smaller, and in an alloy it also counts how the atoms share the space.", "Our own script averages the atoms' charges, and gives any maximum of the density on a bond between two like atoms of a non-metal or metalloid to those atoms.", "Electrons between the atoms, as in an electride, count as an atom's unless the density has a maximum there.", "The values leave out spin–orbit coupling."], "values": {"mean_charges_e": {"Ca": 1.35, "Ag": -0.5, "Sn": -0.36}, "mean_basin_volumes_Å3": {"Ca": 13.2, "Ag": 23.0, "Sn": 26.8}}, "structure": {"cell": {"a": 7.005}, "sites": [["Ca", "4a", 0, 0, 0], ["Ag", "8c", 0.25, 0.25, 0.25], ["Sn", "4b", 0.5, 0.5, 0.5]], "relaxed_in": "r²SCAN", "starting_structure": "a calculated one from the Open Quantum Materials Database"}, "ground_state": {"method": "r²SCAN", "program": "our DFT code", "energy_above_hull_meV_per_atom": 89, "magnetic_order": "none"}, "run_times": {"this_property": ["Our DFT code, r²SCAN single point with Bader charges (4 atoms, 14×14×14 k-mesh): 10 s on 4 vCPUs (AMD EPYC)."]}}